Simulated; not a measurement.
{"formula": "Y2PdAg3", "space_group": "Pmm2", "property": "electric field gradients and quadrupole couplings", "method": {"name": "r²SCAN", "program": "our DFT code", "known_error": "In our tests on 74 crystals, 83 quadrupole couplings of various elements lay typically 10% from the measured ones, and within 25% four times in five, though small ones can be far off."}, "notes": ["The gradients are for atoms at rest. Vzz is the tensor's principal value of largest size. A coupling is the size of eQVzz/h, for the isotope's tabulated quadrupole moment Q (Stone, IAEA, INDC(NDS)-0833, 2021). A site's number counts its element's sites in the structure's order.", "The gradient at Pd is what is left of large parts that cancel. In our repeats of gradients over 0.3 × 10²¹ V/m² that passed our other checks, our DFT code's and VASP's sizes differed by over a quarter at 3 of 36 sites of Pd and 12 of 55 of Pt."], "caution": "Some of these results are doubtful; see the notes after them.", "structure": {"cell": {"a": 3.447, "b": 4.688, "c": 8.015}, "sites": [["Y", "1a", 0, 0, 0], ["Y", "1b", 0, 0.5, 0.4559], ["Pd", "1c", 0.5, 0, 0.3079], ["Ag", "1c", 0.5, 0, 0.6434], ["Ag", "1d", 0.5, 0.5, 0.1383], ["Ag", "1d", 0.5, 0.5, 0.8037]], "relaxed_in": "r²SCAN", "starting_structure": "a calculated one from the Alexandria database"}, "values": {"sites": {"Y1": {"Vzz_1e21_V_per_m2": -0.84, "asymmetry": 0.82}, "Y2": {"Vzz_1e21_V_per_m2": 0.9, "asymmetry": 0.76}, "Pd": {"Vzz_1e21_V_per_m2": 6.93, "asymmetry": 0.65, "Vzz_axis": "along a", "isotope": "105Pd", "quadrupole_coupling_size_MHz": 111, "highest_NQR_line_MHz": 31.0}, "Ag1": {"Vzz_1e21_V_per_m2": 10.0, "asymmetry": 0.01}, "Ag2": {"Vzz_1e21_V_per_m2": 12.6, "asymmetry": 0.26}, "Ag3": {"Vzz_1e21_V_per_m2": 9.29, "asymmetry": 0.08}}}, "ground_state": {"method": "r²SCAN", "program": "our DFT code", "energy_above_hull_meV_per_atom": 86, "magnetic_order": "none"}, "notes_on_the_results": {"notes": ["By Löwdin's projections, Pd's d orbitals hold 9.41 electrons, and dxy + dx²−y² − (dxz + dyz)/2 − dz² is −0.04, with z along the axis of Vzz. These counts move charge from anions to cations, so they compare only between sites with like neighbours, and to about 0.03 electron. A positive imbalance makes Vzz more positive, but uneven p orbitals, which aren't counted, often outweigh it.", "At Y1, Y2, Ag1, Ag2 and Ag3, a coarser mesh of k-points may change the gradient by up to a quarter, or by 0.04 × 10²¹ V/m² where it is small.", "Where the asymmetry is near 1, Vzz's sign and axis say little."]}, "run_times": {"this_property": ["Our DFT code, r²SCAN single point with electric field gradients (6 atoms, 3,094 k-points): 30 s on 16 vCPUs (AMD EPYC).", "Our DFT code, r²SCAN single point with electric field gradients (6 atoms, 1,440 k-points): 61 s on 4 vCPUs (AMD EPYC).", "Our DFT code, r²SCAN single point (6 atoms, 720 k-points): 51 s on 4 vCPUs (Intel Xeon).", "Together these used 15 vCPU-minutes."]}}